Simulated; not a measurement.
{"material": "amorphous Ge₅₀Si₁₁Sn₉S₃₀", "nominal_atomic_percent": {"Ge": 50.0, "S": 30.0, "Si": 11.0, "Sn": 9.0}, "how_its_cells_were_made": "A learned potential (a NEP) cooled 6 melts of about 100 atoms (starting temperature 1200 K) at 0.7 K/ps, under 0.3 GPa, and another, PET-MAD, annealed them. VASP, in r²SCAN+rVV10 without spin, then relaxed each glass's atoms and volume at 0 K. The melts were cooled under a load, which was chosen to bring six trial glasses near their measured densities. So fast a quench leaves more disorder than a real glass has, and the composition may really crystallise or unmix.", "cell": "Number 5 of 6. One cell's values scatter about the glass's.", "atoms_in_the_cell": {"Ge": 50, "S": 30, "Si": 11, "Sn": 9}, "structure": {"method": "A learned potential's quench, last relaxed in r²SCAN+rVV10 by our DFT code.", "cubic_cell_side_angstrom": 13.259, "positions_angstrom": {"Ge": [[3.34, 12.05, 1.88], [9.1, 10.42, 6.95], [7.86, 12.2, 0.47], [8.55, 12.69, 9.9], [7.21, 3.31, 8.82], [10.67, 8.54, 7.17], [9.0, 3.77, 1.69], [9.26, 3.81, 5.78], [8.56, 10.24, 9.35], [7.01, 7.04, 8.15], [8.66, 0.63, 12.08], [6.3, 9.09, 9.65], [7.96, 5.94, 11.61], [2.38, 8.35, 10.14], [9.91, 0.61, 8.13], [6.4, 7.86, 11.86], [11.26, 6.49, 1.49], [3.69, 4.16, 8.15], [1.65, 1.31, 4.28], [6.16, 8.0, 1.13], [9.12, 6.49, 9.51], [3.4, 12.75, 4.3], [4.42, 4.73, 10.5], [11.5, 10.61, 1.83], [6.63, 2.0, 12.36], [9.57, 0.09, 4.09], [11.05, 1.39, 12.32], [9.63, 7.14, 3.25], [10.71, 2.17, 4.65], [9.75, 5.2, 13.17], [8.15, 8.83, 2.32], [7.08, 2.34, 1.5], [11.22, 3.89, 11.67], [6.0, 4.85, 7.32], [12.8, 4.91, 2.67], [12.14, 1.26, 1.26], [9.32, 10.3, 0.8], [10.42, 8.56, 9.69], [12.84, 1.31, 5.67], [6.92, 4.29, 4.98], [7.49, 0.19, 2.64], [7.88, 5.47, 3.04], [11.19, 3.1, 2.53], [1.56, 3.94, 1.75], [9.52, 3.08, 8.09], [10.44, 12.27, 6.22], [5.57, 0.71, 4.24], [5.54, 2.98, 3.31], [4.03, 7.0, 11.44], [1.3, 1.56, 1.85]], "S": [[7.18, 10.36, 3.67], [2.65, 10.68, 7.5], [1.88, 6.56, 6.31], [7.12, 7.63, 5.87], [11.48, 12.83, 2.66], [3.09, 3.39, 11.81], [0.78, 11.33, 4.52], [0.76, 8.03, 3.38], [9.93, 8.82, 12.48], [6.29, 12.88, 9.33], [12.85, 8.95, 6.69], [3.95, 1.78, 8.19], [12.42, 11.21, 11.42], [12.1, 0.73, 8.97], [2.62, 3.26, 5.05], [12.58, 5.72, 8.7], [3.91, 6.24, 3.48], [13.23, 5.2, 11.97], [5.72, 10.91, 6.62], [12.98, 3.33, 6.75], [2.69, 10.54, 11.12], [1.17, 11.4, 1.02], [2.82, 6.62, 0.09], [6.9, 0.97, 6.14], [1.24, 0.44, 11.45], [3.91, 9.1, 4.44], [6.04, 11.44, 12.58], [3.33, 0.89, 0.99], [11.07, 9.74, 3.9], [6.34, 5.75, 1.37]], "Si": [[6.03, 1.39, 8.07], [3.72, 10.83, 5.72], [13.05, 9.52, 4.63], [3.39, 4.15, 3.27], [1.92, 4.77, 12.89], [1.16, 11.64, 12.14], [6.67, 3.99, 11.04], [12.44, 0.08, 10.95], [7.24, 9.74, 5.69], [2.52, 7.47, 4.53], [10.75, 4.71, 9.37]], "Sn": [[12.96, 7.65, 10.62], [12.3, 8.53, 0.16], [13.14, 12.09, 6.91], [10.28, 6.35, 5.7], [4.16, 9.86, 0.42], [13.02, 5.51, 5.31], [0.93, 3.6, 9.01], [4.68, 0.25, 11.51], [4.0, 8.59, 8.01]]}}, "density": {"method": "The volume that VASP's r²SCAN+rVV10 gave after the learned potential's quench.", "known_error": "It was about 4% under the measured density in 32 chalcogenide glasses and films.", "g_per_cm3": 4.25}, "thermal_conductivity": {"method": "Calculated by the harmonic theory of Allen and Feldman, in r²SCAN+rVV10 without spin, by our plane-wave PAW DFT code. That relaxed the cell's atoms again at its volume, to 0.003 eV/Å, and found its force constants by perturbation theory, at 300 eV and Γ. They were interpolated to 4×4×4 wavevectors. The long-ranged forces of the Born charges are left out in this cell, where the filled and empty levels at that k-point, which may be a defect's, lie within 0.5 eV, and the levels there are smeared by 0.05 eV. A mode's diffusivity sums its couplings to the others by the heat flux, and we gave that sum's delta function a Gaussian's standard deviation of 0.61 meV, which is four spacings of the lower half of the modes. The modes have Bose–Einstein statistics, and the structure is frozen at every temperature. Anharmonicity, the long free paths of sound waves, any electrons' heat and a film's interfaces are left out.", "known_error": "It usually reads low, and it failed its check on changes. For about 35 chalcogenide glasses and films at room temperature, it gave a median of about 0.75 of the measured value, and 0.6 to 1.15 for eight in ten. Most bulk selenides read about 0.7, as did Ge₂Sb₂Te₅, the best-measured film, while one laboratory's films and two Te-rich glasses mostly read high. It followed the changes among bulk Ge–Ga–Se glasses, but among like tellurides it did worse than assuming none. Other temperatures are unchecked, and many such glasses soften or crystallise below 600 K.", "at_300_k_w_per_m_k": 0.271, "along_x_y_and_z_at_300_k_w_per_m_k": [0.278, 0.277, 0.258], "by_temperature_w_per_m_k": {"100 K": 0.223, "150 K": 0.249, "200 K": 0.261, "250 K": 0.267, "300 K": 0.271, "400 K": 0.274, "500 K": 0.276, "600 K": 0.277}}, "run_times": ["r²SCAN+rVV10 relaxation, perturbation theory and Allen–Feldman sums in our DFT code (100 atoms): 580 s on 16 vCPUs (AMD EPYC)."]}